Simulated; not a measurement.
{"formula": "BaPdSn3", "space_group": "I4mm", "property": "phonon-limited electrical resistivity", "method": {"name": "Harmonic phonons and their coupling to the electrons by linear response in r²SCAN, without spin–orbit coupling, and then the Boltzmann equation, whose result our own script scales to the converged plasma energy", "program": "dft", "known_error": "In our tests it gave 0.35 to 1.6 times the measured resistivities of 37 compounds, and typically 0.85 times."}, "notes": ["The mesh of phonons stands for a supercell 11 Å wide. The electrons' smearing of 0.4 eV, with which the phonons were calculated, can hide a weak charge-density wave. For the sums over the Fermi surface, the phonons and their coupling were interpolated onto a much denser mesh.", "The resistivity that is given without an axis is the inverse of the conductivity's mean over directions, the mean free path is a mean too, and the plasma energy a root mean square.", "In our tests on 20 superconductors, λ in r²SCAN was typically 1.5 times the value inferred from experiment."], "caution": "Some of these results are doubtful; see the notes after them.", "values": {"resistivity_300K_microohm_cm": 20, "resistivity_by_axis_300K_microohm_cm": {"a": 17, "c": 28}, "resistivity_rise_300K_percent_per_K": 0.35, "resistivity_77K_microohm_cm": 4.1, "resistivity_of_8nm_wire_along_best_of_three_axes_300K_microohm_cm": 37, "current_weighted_mean_free_path_300K_nm": 11, "drude_lifetime_300K_fs": 12, "electronic_thermal_conductivity_by_wiedemann_franz_300K_W_per_m_K": 37, "plasma_energy_eV": 4.6, "plasma_energy_by_axis_eV": {"a": 5.0, "c": 3.8}, "root_mean_square_fermi_speed_1e6_m_per_s": 0.81, "states_of_both_spins_at_fermi_level_per_eV_per_atom": 0.34, "electron_phonon_coupling_lambda": 0.36, "transport_electron_phonon_coupling": 0.36, "phonon_energy_below_which_half_of_the_transport_coupling_lies_meV": 10, "phonon_energy_below_which_half_of_the_resistivity_at_77K_lies_meV": 9.5}, "structure": {"cell": {"a": 4.934, "c": 11.219}, "sites": [["Ba", "2a", 0, 0, 0], ["Pd", "2a", 0, 0, 0.3501], ["Sn", "2a", 0, 0, 0.588], ["Sn", "4b", 0, 0.5, 0.2504]], "relaxed_in": "r²SCAN", "starting_structure": "a calculated one from the Materials Project"}, "ground_state": {"method": "r²SCAN", "program": "dft", "energy_above_hull_meV_per_atom": 0, "magnetic_order": "none"}, "notes_on_the_results": {"notes": ["In μΩ cm, the resistivity is 1207 times the transport coupling, λ_tr, over the square of the plasma energy in eV, times 0.98 for how fully 300 K excites the phonons, and times 1.00 for the rest: the current favours the states that scatter least, and the bands change within kT of the Fermi level. The rise with temperature and the value at 77 K are by Ziman's formula, which at 77 K lay 10 to 80% above the full Boltzmann equation in our tests.", "The wire is a square one along a, the best of three directions at right angles, whose walls scatter every electron diffusely. Wires in other directions may differ: in our two tests on cubic metals, they gave up to 7% more in NiAl, and about twice as much in ReO₃.", "The mean free path isn't scaled to the converged plasma energy, and its convergence with the mesh for the Fermi surface wasn't checked. With an eighth of the points on the mesh for the Fermi surface, the resistivity comes out within 1%, and the wire's differs by 4%. The full mesh's density of states is within 3% of the converged one. The phonons' own mesh wasn't refined. The phonons were calculated directly at none of the wavevectors that would double the primitive cell, so an instability there could be missed."]}, "run_times": {"this_property": ["r²SCAN single point, 2 runs (5 atoms): 6 s (75 k-points) and 12 s (600 k-points) on 4 vCPUs (AMD EPYC).", "r²SCAN relaxation, 2 runs (5 atoms, 4 steps): 17 s (288 k-points) and 18 s (600 k-points) on 4 vCPUs (AMD EPYC).", "r²SCAN DFPT electron–phonon coupling with its ground state, Boltzmann resistivity and Eliashberg equations (5 atoms, 243 k-points, 9-point q-mesh, 4,608-point fine k- and q-mesh): 31 min on 16 vCPUs (AMD EPYC).", "Together these used 8.3 vCPU-hours."]}}